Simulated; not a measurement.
{"formula": "CuSCN", "space_group": "R3m", "property": "pair of antisites", "of": {"defect": "N and S on each other's sites", "charge": 0}, "method": {"name": "r²SCAN supercell, relaxed in a fixed cell", "program": "dft", "known_error": "It wasn't checked against measurement; in our tests larger cells changed it by up to 0.52 eV, and may change it by more where the two atoms aren't neighbours or leave their sites."}, "notes": ["Two nearby atoms of unlike elements, from among N and S, were exchanged in a supercell of 64 atoms that repeats every 10.3 Å, and all atoms were relaxed in the fixed cell.", "Only the neutral defect was calculated, though in a crystal with a gap a charged one may cost less.", "The remaining notes are on the crystal's structure and ground state.", "r²SCAN puts Cu's and Ag's filled d levels too high, so such a compound's gap is typically 0.6 to 1.1 eV too narrow, and can close."], "caution": "Some of these results are doubtful; see the notes after them.", "structure": {"cell": {"a": 3.788, "c": 16.377}, "sites": [["Cu", "3a", 0, 0, 0], ["C", "3a", 0, 0, 0.1862], ["N", "3a", 0, 0, 0.115], ["S", "3a", 0, 0, 0.2876]], "relaxed_in": "r²SCAN", "starting_structure": "a calculated one from the Materials Project"}, "values": {"energy_to_exchange_two_nearby_atoms_eV": 1.03}, "ground_state": {"method": "r²SCAN", "program": "dft", "energy_above_hull_meV_per_atom": 286, "magnetic_order": "none"}, "notes_on_the_results": {"notes": ["The pair is N–S (2.83 Å), whose exchange takes 1.03 eV.", "The mean distance to the atoms that were nearest to each site goes from 1.16 to 1.58 Å with S on N's site (1 C) and from 1.66 to 1.22 Å with N on S's site (1 C). The distances that shorten by 0.4 Å or more, to under 3.6 Å, are 1 C–N from 1.66 to 1.22 Å and 3 C–Cu from 3.25 to 2.74 Å.", "The crystal's gap in r²SCAN is 2.39 eV, and the swap leaves no level deep in it, and no free electrons or holes.", "A learned potential (PET-OMat) gave DFT its first guess, and found no other low minimum by pushing the atoms around this pair, leaving aside any in which it goes back. The relaxation kept any symmetry that the pair has, which may be all that stops its atoms from going back."]}, "run_times": {"this_property": ["The learned potential PET-OMat, relaxations of a supercell with an antisite pair (64 atoms, 1 defect position): 54 s on 16 vCPUs (Intel Xeon).", "r²SCAN relaxation in a fixed cell, 2 runs (64 atoms, 2×2×2 k-mesh): 26 s (5 steps) and 27 s (7 steps) on 16 vCPUs (AMD EPYC).", "r²SCAN single point, 3 runs (64 atoms): from 23 s (2×2×2 k-mesh, spin-polarised) to 27 s (3×3×3 k-mesh) on 16 vCPUs (AMD EPYC), summing to 74 s.", "r²SCAN single point, 2 runs (4 atoms): 4 s (128 k-points) and 6 s (432 k-points) on 4 vCPUs (Intel Xeon).", "Together these used 49 vCPU-minutes.", "Its runs, timed or not, include those on the perfect crystal."]}}